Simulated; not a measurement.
{"formula": "Ca3TmSb3", "space_group": "Cc", "property": "electric field gradients and quadrupole couplings", "method": {"name": "r²SCAN+rVV10", "program": "our DFT code", "known_error": "In our tests on 74 crystals, 83 quadrupole couplings of various elements lay typically 10% from the measured ones, and within 25% four times in five, though small ones can be far off."}, "notes": ["The gradients are for atoms at rest. Vzz is the tensor's principal value of largest size. A coupling is the size of eQVzz/h, for the isotope's tabulated quadrupole moment Q (Stone, IAEA, INDC(NDS)-0833, 2021). A site's number counts its element's sites in the structure's order.", "Spin–orbit coupling is left out, which can move the gradients at and beside Sb. In our tests it moved some heavy elements' by next to nothing, and Bi's in Bi₂Se₃ by over half.", "Any hyperfine field from the 4f moments of Tm is left out.", "The remaining notes are on the crystal's structure and ground state.", "Tm is calculated as trivalent, with its 4f electrons held in the core, so their moment and levels are left out. Its PAW file is pslibrary's, regenerated with an added f projector that was set by agreement with VASP.", "Tm's empty 4f level may really lie below the conduction band, and narrow the gap.", "Without spin–orbit coupling, a narrow gap in r²SCAN+rVV10 of a compound of Sb, Te, Hg or Tl can be too wide as well as too narrow.", "With spin–orbit coupling a gap in r²SCAN+rVV10 is usually too narrow, so it needn't be nearer the real one than the gap without.", "The ground state's values with spin–orbit coupling are our DFT code's without it, plus the changes that VASP finds in r²SCAN, since our DFT code can't add it with our PAW files that hold 4f electrons in the core."], "caution": "Some of these results are doubtful; see the notes after them.", "values": {"sites": {"Ca1": {"Vzz_1e21_V_per_m2": -0.57, "asymmetry": 0.98, "isotope": "43Ca", "quadrupole_coupling_size_MHz": 0.563, "highest_NQR_line_MHz": 0.108}, "Ca2": {"Vzz_1e21_V_per_m2": 0.73, "asymmetry": 0.52, "isotope": "43Ca", "quadrupole_coupling_size_MHz": 0.72, "highest_NQR_line_MHz": 0.15}, "Ca3": {"Vzz_1e21_V_per_m2": 0.68, "asymmetry": 0.93, "isotope": "43Ca", "quadrupole_coupling_size_MHz": 0.667, "highest_NQR_line_MHz": 0.13}, "Tm": {"Vzz_1e21_V_per_m2": null}, "Sb1": {"Vzz_1e21_V_per_m2": 6.7, "asymmetry": 0.27, "Vzz_axis": "at 88° to its shortest bond (to Tm)", "isotope": "121Sb", "quadrupole_coupling_size_MHz": 87.9, "highest_NQR_line_MHz": 26.0}, "Sb2": {"Vzz_1e21_V_per_m2": 5.02, "asymmetry": 0.11, "Vzz_axis": "at 82° to its shortest bond (to Tm)", "isotope": "121Sb", "quadrupole_coupling_size_MHz": 66.0, "highest_NQR_line_MHz": 19.7}, "Sb3": {"Vzz_1e21_V_per_m2": 8.09, "asymmetry": 0.08, "Vzz_axis": "at 84° to its shortest bond (to Ca)", "isotope": "121Sb", "quadrupole_coupling_size_MHz": 106, "highest_NQR_line_MHz": 31.8}}}, "structure": {"cell": {"a": 9.33, "b": 13.091, "c": 8.101, "beta": 125.05}, "sites": [["Ca", "4a", 0, 0.0004, 0], ["Ca", "4a", 0.0996, 0.248, 0.2117], ["Ca", "4a", 0.314, 0.1791, 0.8462], ["Tm", "4a", 0.068, 0.4259, 0.8513], ["Sb", "4a", 0.2396, 0.3821, 0.6021], ["Sb", "4a", 0.3205, 0.0596, 0.4835], ["Sb", "4a", 0.4261, 0.3098, 0.2217]], "relaxed_in": "r²SCAN+rVV10", "starting_structure": "a guess, made by putting other elements into another crystal's structure, and relaxing or resizing it with learned potentials"}, "ground_state": {"method": "r²SCAN+rVV10", "program": "our DFT code", "energy_above_hull_meV_per_atom": 0, "magnetic_order_without_4f_moments": "none"}, "notes_on_the_results": {"notes": ["In 10²¹ V/m², Vzz comes out as −3.05 (asymmetry 0.53) at Tm. That isn't given as a value, since the 4f electrons are frozen as a round shell, which leaves out their own gradient.", "By Löwdin's projections, Sb1's p orbital along the axis of Vzz holds 1.36 electrons, and the two across it 1.40 each on average; Sb2's p orbital along the axis of Vzz holds 1.38 electrons, and the two across it 1.39 each on average; Sb3's p orbital along the axis of Vzz holds 1.35 electrons, and the two across it 1.41 each on average. These counts move charge from anions to cations, so they compare only between sites with like neighbours, and to about 0.03 electron. In our tests an imbalance of under 0.2 electron followed the gradient poorly.", "Where the asymmetry is near 1, Vzz's sign and axis say little.", "The remaining notes are on the crystal's structure and ground state.", "The ground state's band edges weren't searched for again with spin–orbit coupling, so its gap with that may be too wide."]}, "run_times": {"this_property": ["Our DFT code, r²SCAN+rVV10 single point with electric field gradients (14 atoms, 96 k-points): 26 s on 16 vCPUs (Intel Xeon).", "Our DFT code, r²SCAN+rVV10 single point (14 atoms, 96 k-points): 42 s on 16 vCPUs (Intel Xeon).", "Together these used 18 vCPU-minutes."]}}